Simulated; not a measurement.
{"formula": "CaCO3", "space_group": "P321", "property": "surface energy and band edges", "of": {"face": "(1 0 -1 2)", "termination": "O, with CaCO at 0.79 Å beneath it as cut"}, "method": {"name": "r²SCAN on a slab, with HSE06 for the band edges that are marked so", "program": "dft", "known_error": "In our tests on ten faces, ionisation energies were on average 0.4 eV off in HSE06 and 0.8 in r²SCAN, and up to 1.1 and 1.7 too low (MgO), and seven faces' affinities 0.3 and 0.4 eV off on average, and up to 0.9 and 1.2; the surface energy is untested."}, "notes": ["The band edges are the crystal's own, and leave out the face's states in the gap.", "The cut breaks 9.9 Ca–O (2.35 to 2.37 Å) bonds per nm², for the two new faces together.", "The slab is bare and stoichiometric. A learned potential (PET-OMat) chose its cut and starting positions, from which r²SCAN relaxed it, with its middle held. A reconstruction may have been missed.", "The remaining notes are on the crystal's structure and ground state.", "The gap in r²SCAN is typically 20 to 30% too narrow, by our tests."], "values": {"surface_energy_J_per_m2": 0.51, "ionisation_energy_eV": 6.56, "electron_affinity_eV": 0.84, "ionisation_energy_hse06_eV": 7.48, "electron_affinity_hse06_eV": 0.44, "gap_at_face_eV": 5.28, "filled_surface_states_above_valence_top_eV": 0.45, "tensile_surface_stress_averaged_over_directions_N_per_m": 1.3, "outer_atoms_move_out_from_slab_middle_A": {"O": {"least": -0.22, "greatest": -0.09}}}, "measured": ["Measured on CaCO3 (R-3c): surface energy 0.23 J/m² (single crystal, solid-vapour)."], "structure": {"cell": {"a": 4.978, "c": 8.618}, "sites": [["Ca", "1a", 0, 0, 0], ["Ca", "2d", "1/3", "2/3", 0.3347], ["C", "1b", 0, 0, 0.5], ["C", "2d", "1/3", "2/3", 0.8296], ["O", "3f", 0.7417, 0, 0.5], ["O", "6g", 0.077, 0.4063, 0.8297]], "relaxed_in": "r²SCAN", "starting_structure": "a calculated one from the Materials Project", "slab": {"atoms": 90, "thickness_A": 18.3, "surface_cell": {"a": 4.98, "b": 12.19, "gamma": 90.0}}}, "ground_state": {"method": "r²SCAN", "program": "dft", "energy_above_hull_meV_per_atom": 8, "magnetic_order": "none"}, "notes_on_the_results": {"notes": ["The remaining notes are on the crystal's structure and ground state.", "The crystal's relaxation began in space group C2 with 15 atoms in the primitive cell, and ended within 0.03 Å of the higher symmetry of space group P321.", "The crystal lies 8 meV per atom above another structure of this formula, a measured one (COD 9000965) in space group R-3c."]}, "run_times": {"this_property": ["The learned potential PET-OMat, first guess at the structure, which DFT may not use (15 atoms): 14 s on 4 vCPUs (AMD EPYC).", "The learned potential PET-OMat, screening and relaxations of candidate slabs, 3 runs (at most 128 atoms): from 1.8 min (1 face) to 12 min (13 faces) on 16 vCPUs (AMD EPYC), summing to 19 min.", "r²SCAN relaxation in a fixed cell, 6 runs (8 k-points, cell with vacuum): from 25 s (60 atoms, 6 steps) to 2.1 min (90 atoms, 9 steps) on 16 vCPUs, summing to 7.2 min.", "r²SCAN single point, 10 runs: from 10 s (60 atoms, 3 k-points, cell with vacuum) to 98 s (75 atoms, 15 k-points, cell with vacuum) on 16 vCPUs, summing to 6.7 min.", "r²SCAN single point, 2 runs (15 atoms): 32 s (80 k-points) and 37 s (90 k-points) on 4 vCPUs (Intel Xeon).", "r²SCAN single point with band energies, 3 runs (cell with vacuum): from 1.8 min (90 atoms, 10 k-points, bands at 22 k-points) to 7.1 min (90 atoms, 15 k-points, bands at 29 k-points) on 16 vCPUs, summing to 12 min.", "r²SCAN single point with band energies, 2 runs (15 atoms, bands at 1 k-point): 9 s (36 k-points) and 11 s (50 k-points) on 4 vCPUs (Intel Xeon).", "HSE06 single point with band energies (15 atoms, 36 k-points, bands at 5 k-points): 29 s on 16 vCPUs (Intel Xeon).", "HSE06 single point, 3 runs (cell with vacuum): from 59 s (60 atoms, 3 k-points) to 1.7 min (60 atoms, 6 k-points) on 16 vCPUs (Intel Xeon), summing to 3.9 min.", "Together these used 13 vCPU-hours.", "These runs were for 3 cuts of its faces together."]}}